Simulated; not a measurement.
{"formula": "Ti2V2Ru", "space_group": "I4/mmm", "property": "electric field gradients and quadrupole couplings", "method": {"name": "r²SCAN", "program": "dft", "known_error": "In our tests on 74 crystals, none a known magnet or with a U, 83 quadrupole couplings lay typically 10% from the measured ones, but small ones can be far off, and in four salts with nearly degenerate d orbitals Fe's Mössbauer splittings were mostly 1.6 to 3 times too large."}, "notes": ["The gradients are for atoms at rest. Vzz is the tensor's principal value of largest size. A coupling is the size of eQVzz/h, for the isotope's tabulated quadrupole moment Q (Stone, IAEA, INDC(NDS)-0833, 2021).", "The gradients are those of the magnetic state, whose order, uneven filling of the orbitals or slight distortion can give a site a gradient or an asymmetry that the structure's symmetry forbids. Where it makes a site's atoms differ, the largest is given. An NQR line leaves out the hyperfine field of that order, which would split it.", "The remaining notes are on the crystal's structure and ground state.", "r²SCAN can give a metal moments that are too large, or that the real one lacks, and can choose the wrong order.", "r²SCAN's large moments on V made several metals' volumes over 5% too large in our tests."], "caution": "Some of these results are doubtful; see the notes after them.", "values": {"sites": {"Ti": {"Vzz_1e21_V_per_m2": 0.58, "asymmetry": 0.43, "isotope": "49Ti", "quadrupole_coupling_size_MHz": 3.49, "highest_NQR_line_MHz": 0.734}, "V": {"Vzz_1e21_V_per_m2": 1.89, "asymmetry": 0.6, "Vzz_axis": "along c", "isotope": "51V", "quadrupole_coupling_size_MHz": 2.38, "highest_NQR_line_MHz": 0.491}, "Ru": {"Vzz_1e21_V_per_m2": -2.98, "asymmetry": 0.38, "isotope": "101Ru", "quadrupole_coupling_size_MHz": 33.1, "highest_NQR_line_MHz": 9.67}}}, "structure": {"cell": {"a": 3.081, "c": 15.605}, "sites": [["Ti", "4e", 0, 0, 0.4026], ["V", "4e", 0, 0, 0.2027], ["Ru", "2a", 0, 0, 0]], "relaxed_in": "r²SCAN", "starting_structure": "a calculated one from the Alexandria database"}, "ground_state": {"method": "r²SCAN", "program": "dft", "energy_above_hull_meV_per_atom": 0, "magnetic_order": "antiferromagnetic"}, "notes_on_the_results": {"notes": ["By Löwdin's projections, V's d orbitals hold 3.96 electrons, and dxy + dx²−y² − (dxz + dyz)/2 − dz² is +0.01, with z along the axis of Vzz. These counts move charge from anions to cations, so they compare only between sites with like neighbours, and to about 0.03 electron. A positive imbalance makes Vzz more positive, but uneven p orbitals, which aren't counted, often outweigh it.", "At Ti and Ru, a coarser mesh of k-points may change the gradient by up to a quarter, or by 0.04 × 10²¹ V/m² where it is small.", "The remaining notes are on the crystal's structure and ground state.", "In its magnetic order, a distortion strains the crystal by up to 0.8%, which is averaged out in the structure that is given."]}, "run_times": {"this_property": ["r²SCAN single point with electric field gradients, 2 runs (10 atoms, spin-polarised): 38 s (1,350 k-points) and 42 s (2,688 k-points) on 16 vCPUs (AMD EPYC).", "r²SCAN single point (10 atoms, 800 k-points, spin-polarised): 39 s on 16 vCPUs (AMD EPYC).", "Together these used 32 vCPU-minutes."]}}